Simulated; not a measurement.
{"material": "amorphous Dy₂Ti₂O₇ on Ge₇Sn", "family": "amorphous insulators on silicon, germanium and other cubic channels", "design": {"channel": "Ge7Sn", "host": "Dy", "guest": "Ti", "share": 0.5, "nitrogen": 0}, "what": "one periodic stack of amorphous Dy₂Ti₂O₇ and Ge₇Sn(001), with two interfaces", "formula": "Dy24Sn12Ti24Ge76O100", "method": "A stack is periodic, with two abrupt interfaces on Ge₇Sn(001), and has no native oxide, interlayer, hydrogen or fixed charge. The insulator has just enough extra anions to take the electrons of the faces' cut bonds. The channel is an unstrained, ordered cell of eight atoms, and not a random alloy. The insulator was melted and quenched between the faces by the learned potential PET-MAD, with every mass set to 25 u, under restraints that keep the channel whole, its back bonds free of anions, the anions apart and the film unpolarised. Then r²SCAN relaxed it for up to about eight steps at one k-point, with the channel's inner planes held, and lined up the two sides by the potentials at their atoms. The insulator's edges are medians over 6 cells of the glass alone, which PET-MAD quenched and r²SCAN relaxed. They are from PBE0 with 1/ε∞ of exact exchange, in one snapshot of PET-MAD's zero-point and 300 K vibrations. The channel's edges are HSE06's at r²SCAN's lattice, with the valence edge raised as spin–orbit coupling raises r²SCAN's. The code is our DFT code, but for the channel's lattice and spin–orbit shift and the glass's ε∞, which are VASP's.", "check_against_measurements": {"summary": "This method failed its check, against internal photoemission from one group on 12 channels and photoemission from seven groups on silicon. Between channels, a change in the insulator's conduction edge over the channel's valence edge was 0.68 eV off (root mean square), where 0.5 was allowed and predicting no change gives 0.70. A change of insulator was 0.69 eV off for electrons, against 0.64, and 0.87 for holes, against 0.92. Without silica, both were about twice as far off as predicting no change. Against internal photoemission, the conduction edges of insulators other than silica lay 0.5 eV too low on silicon, on average, and 0.5 eV too high on germanium. Barriers for holes were 0.7 eV too high on average, and Al₂O₃'s and HfO₂'s on silicon 0.9 to 2.3 eV too high. Nine of the alloy channels weren't compared, SiGe among them. The channel's gap, which the barrier for electrons subtracts, is unchecked, as are the density, the permittivity and the bonds.", "properties": {}}, "known_limit": "Where our DFT code holds a lanthanide's 4f shell in the core, it uses pslibrary's PAW files with an added f projector. That projector was set by agreement with VASP, so a repeat in VASP isn't wholly independent.", "caveats": ["The potential feels no long-range field, and it sets where the ions near the interface end up, and so the interface's dipole. Melting eight pairs again in r²SCAN moved their mean barriers by up to 0.7 eV, and the standard errors leave that out.", "A stack has a gap if r²SCAN gives it over 0.3 eV at its one k-point. The others are averaged in, and the mean is unsound if they are the majority.", "The learned potential treated Dy as Y. DFT has Dy with its 4f shell in the core, so the edges leave out any 4f levels.", "By our own rule, a cell is partly crystallised if its cations' strongest Bragg peak is over half a perfect crystal's. Glassy ones have 0.15 to 0.4 of it, and some lie between.", "The hybrid's gaps of these glasses can miss those of real films by about 2 eV either way. Silica's is 9.9 eV against a measured 8.9 (Afanas'ev and Stesmans, 2000)."], "caution": "Some of these results are doubtful; see the notes after them.", "this_stack": {"electron_barrier_ev": 2.475, "hole_barrier_ev": 2.625, "r2scan_gap_at_one_k_point_ev": 0.701}, "mean_of_all_stacks": {"electron_barrier_ev": 2.353, "hole_barrier_ev": 2.746, "percent_with_a_gap": 90.0}, "partly_crystallised": false, "strongest_bragg_peak_of_the_cations": 0.216, "mean_atom_of_the_channel_faces": {"bonds_to_insulator_anions": 2.0, "bonds_to_insulator_cations": 0.0, "bonds_along_the_face": 0.125, "share_with_under_four_bonds": 0.0}, "largest_force_left_ev_angstrom": 0.068, "quench_ps": 14.1, "structure_from_learned_potential": {"lattice_angstrom": [[11.592, 0.0, 0.0], [0.0, 11.592, 0.0], [0.0, 0.0, 32.219]], "sites_fractional": [["Ge", 0.9688, 0.9126, 0.4596], ["Ge", 0.3017, 0.2794, 0.4542], ["Ge", 0.0752, 0.5101, 0.4655], ["Ge", 0.2444, 0.741, 0.4543], ["Ge", 0.5425, 0.007, 0.4547], ["Ge", 0.7277, 0.2281, 0.4485], ["Ge", 0.5128, 0.4757, 0.4471], ["Ge", 0.7928, 0.7886, 0.4478], ["Ge", 0.1483, 0.377, 0.4102], ["Sn", 0.3833, 0.1117, 0.4095], ["Ge", 0.1274, 0.8699, 0.4086], ["Sn", 0.3908, 0.6277, 0.4078], ["Ge", 0.624, 0.3569, 0.3997], ["Sn", 0.9021, 0.1114, 0.4174], ["Ge", 0.6447, 0.8818, 0.4049], ["Sn", 0.8727, 0.6167, 0.406], ["Ge", 0.0096, 0.2558, 0.3656], ["Ge", 0.2435, 0.9957, 0.3619], ["Ge", 0.0086, 0.7494, 0.3605], ["Ge", 0.254, 0.5034, 0.3608], ["Ge", 0.4961, 0.243, 0.3577], ["Ge", 0.7622, 0.0091, 0.3612], ["Ge", 0.5125, 0.7614, 0.3611], ["Ge", 0.7429, 0.489, 0.3591], ["Ge", 0.125, 0.125, 0.3163], ["Ge", 0.375, 0.375, 0.3163], ["Ge", 0.125, 0.625, 0.3163], ["Ge", 0.375, 0.875, 0.3163], ["Ge", 0.625, 0.125, 0.3163], ["Ge", 0.875, 0.375, 0.3163], ["Ge", 0.625, 0.625, 0.3163], ["Ge", 0.875, 0.875, 0.3163], ["Ge", 0.0041, 0.9959, 0.2728], ["Ge", 0.2459, 0.2541, 0.2728], ["Ge", 0.0041, 0.4959, 0.2728], ["Ge", 0.2459, 0.7541, 0.2728], ["Ge", 0.5041, 0.9959, 0.2728], ["Ge", 0.7459, 0.2541, 0.2728], ["Ge", 0.5041, 0.4959, 0.2728], ["Ge", 0.7459, 0.7541, 0.2728], ["Ge", 0.125, 0.375, 0.2264], ["Sn", 0.375, 0.125, 0.2264], ["Ge", 0.125, 0.875, 0.2264], ["Sn", 0.375, 0.625, 0.2264], ["Ge", 0.625, 0.375, 0.2264], ["Sn", 0.875, 0.125, 0.2264], ["Ge", 0.625, 0.875, 0.2264], ["Sn", 0.875, 0.625, 0.2264], ["Ge", 0.0041, 0.2541, 0.1799], ["Ge", 0.2459, 0.9959, 0.1799], ["Ge", 0.0041, 0.7541, 0.1799], ["Ge", 0.2459, 0.4959, 0.1799], ["Ge", 0.5041, 0.2541, 0.1799], ["Ge", 0.7459, 0.9959, 0.1799], ["Ge", 0.5041, 0.7541, 0.1799], ["Ge", 0.7459, 0.4959, 0.1799], ["Ge", 0.125, 0.125, 0.1364], ["Ge", 0.375, 0.375, 0.1364], ["Ge", 0.125, 0.625, 0.1364], ["Ge", 0.375, 0.875, 0.1364], ["Ge", 0.625, 0.125, 0.1364], ["Ge", 0.875, 0.375, 0.1364], ["Ge", 0.625, 0.625, 0.1364], ["Ge", 0.875, 0.875, 0.1364], ["Ge", 0.0012, 0.004, 0.0895], ["Ge", 0.238, 0.2589, 0.0872], ["Ge", 1.0, 0.5011, 0.0942], ["Ge", 0.2447, 0.7565, 0.0909], ["Ge", 0.4972, 0.9997, 0.0891], ["Ge", 0.7474, 0.2522, 0.0901], ["Ge", 0.4988, 0.5002, 0.0927], ["Ge", 0.7365, 0.7653, 0.0901], ["Ge", 0.1042, 0.3898, 0.0414], ["Sn", 0.359, 0.1181, 0.0385], ["Ge", 0.1264, 0.8847, 0.0442], ["Sn", 0.3799, 0.6326, 0.0428], ["Ge", 0.6144, 0.3756, 0.0477], ["Sn", 0.8787, 0.1343, 0.0367], ["Ge", 0.6119, 0.8794, 0.0377], ["Sn", 0.8754, 0.635, 0.0486], ["Ge", 0.9561, 0.3132, 0.988], ["Ge", 0.2532, 0.9668, 0.9863], ["Ge", 0.0104, 0.7544, 0.9993], ["Ge", 0.2056, 0.5385, 0.9967], ["Ge", 0.5107, 0.2419, 0.9981], ["Ge", 0.7197, 0.031, 0.9881], ["Ge", 0.4818, 0.7664, 0.9803], ["Ge", 0.7408, 0.5023, 0.0061], ["O", 0.6616, 0.9977, 0.8499], ["Dy", 0.4555, 0.1587, 0.6879], ["Dy", 0.825, 0.4088, 0.7668], ["O", 0.0053, 0.3133, 0.9377], ["Dy", 0.7726, 0.5303, 0.5099], ["Ti", 0.9567, 0.7195, 0.9001], ["Dy", 0.6656, 0.3581, 0.6657], ["O", 0.5701, 0.1966, 0.8708], ["O", 0.9056, 0.5955, 0.6528], ["O", 0.5234, 0.2695, 0.5469], ["O", 0.4067, 0.2464, 0.7607], ["O", 0.0067, 0.5733, 0.9018], ["Ti", 0.0253, 0.9545, 0.6376], ["O", 0.7402, 0.7461, 0.6958], ["O", 0.1233, 0.0093, 0.5867], ["O", 0.6753, 0.5519, 0.6326], ["Dy", 0.9379, 0.2409, 0.6045], ["Dy", 0.7139, 0.0345, 0.6323], ["Ti", 0.0581, 0.9865, 0.7376], ["O", 0.7664, 0.1786, 0.5751], ["O", 0.2876, 0.2427, 0.6698], ["Ti", 0.7998, 0.9698, 0.8091], ["Dy", 0.257, 0.7171, 0.9198], ["Ti", 0.3039, 0.8753, 0.6861], ["O", 0.8433, 0.3774, 0.6362], ["O", 0.7298, 0.0722, 0.7762], ["Dy", 0.8525, 0.8026, 0.5566], ["Dy", 0.5308, 0.1284, 0.7964], ["Dy", 0.1681, 0.4543, 0.8686], ["Ti", 0.9639, 0.2051, 0.8383], ["O", 0.8021, 0.62, 0.7603], ["O", 0.3457, 0.8443, 0.9703], ["O", 0.9772, 0.4886, 0.7357], ["O", 0.7255, 0.8682, 0.595], ["O", 0.1138, 0.6573, 0.4588], ["O", 0.5016, 0.9294, 0.4992], ["Dy", 0.5014, 0.4067, 0.7572], ["O", 0.3491, 0.7001, 0.7893], ["O", 0.7696, 0.731, 0.4977], ["O", 0.5255, 0.0567, 0.7358], ["O", 0.3662, 0.9981, 0.6585], ["O", 0.0973, 0.7893, 0.886], ["Dy", 0.1506, 0.538, 0.7624], ["Ti", 0.3249, 0.8608, 0.7823], ["O", 0.6333, 0.1576, 0.9873], ["O", 0.4044, 0.3861, 0.4706], ["O", 0.2976, 0.4016, 0.5653], ["O", 0.5893, 0.9128, 0.661], ["O", 0.7531, 0.3152, 0.4932], ["Ti", 0.4289, 0.6691, 0.7269], ["O", 0.1083, 0.6345, 0.6862], ["O", 0.1999, 0.8362, 0.6398], ["O", 0.1736, 0.1205, 0.7439], ["Ti", 0.2079, 0.6659, 0.6464], ["Ti", 0.3652, 0.2685, 0.5504], ["Dy", 0.7492, 0.6738, 0.8246], ["O", 0.8678, 0.0693, 0.8545], ["O", 0.2791, 0.2227, 0.5045], ["O", 0.9866, 0.112, 0.7129], ["O", 0.0531, 0.7256, 0.765], ["O", 0.4999, 0.7549, 0.5703], ["O", 0.0053, 0.352, 0.8558], ["O", 0.4415, 0.6468, 0.9457], ["O", 0.1041, 0.1365, 0.838], ["Ti", 0.4382, 0.6278, 0.8335], ["Dy", 0.8834, 0.4264, 0.9001], ["Dy", 0.4161, 0.4614, 0.9257], ["O", 0.9385, 0.7862, 0.9523], ["Ti", 0.7314, 0.1127, 0.884], ["O", 0.3258, 0.1607, 0.5892], ["O", 0.1287, 0.6137, 0.8279], ["O", 0.4339, 0.9373, 0.8082], ["O", 0.1739, 0.6451, 0.587], ["Dy", 0.6381, 0.9148, 0.7259], ["O", 0.4705, 0.3648, 0.6874], ["O", 0.4219, 0.8355, 0.7295], ["O", 0.91, 0.2342, 0.7866], ["O", 0.3347, 0.5842, 0.8733], ["O", 0.1862, 0.8821, 0.8129], ["O", 0.5627, 0.7087, 0.8572], ["O", 0.3369, 0.8357, 0.8786], ["Ti", 0.2645, 0.0339, 0.6117], ["O", 0.0031, 0.8902, 0.693], ["O", 0.2053, 0.4055, 0.8053], ["O", 0.5612, 0.6491, 0.7653], ["O", 0.6716, 0.4637, 0.7234], ["O", 0.9199, 0.5229, 0.4592], ["O", 0.0404, 0.2651, 0.6588], ["O", 0.5805, 0.8085, 0.9371], ["Dy", 0.222, 0.9883, 0.8745], ["O", 0.5375, 0.6475, 0.6884], ["Dy", 0.9325, 0.7062, 0.7116], ["O", 0.1528, 0.0569, 0.6596], ["O", 0.7409, 0.0364, 0.9327], ["O", 0.3445, 0.5258, 0.7295], ["Ti", 0.6743, 0.6245, 0.7252], ["O", 0.7337, 0.4165, 0.5645], ["O", 0.1766, 0.9855, 0.9407], ["O", 0.2432, 0.4938, 0.644], ["O", 0.9918, 0.8328, 0.6022], ["O", 0.4675, 0.2886, 0.9481], ["O", 0.7701, 0.0303, 0.6984], ["O", 0.0468, 0.41, 0.5942], ["Dy", 0.5078, 0.8998, 0.8798], ["O", 0.9136, 0.0567, 0.6262], ["Ti", 0.4176, 0.1945, 0.89], ["Ti", 0.6342, 0.6483, 0.92], ["O", 0.6297, 0.3032, 0.7899], ["Ti", 0.3083, 0.4025, 0.6846], ["O", 0.3357, 0.7111, 0.6761], ["O", 0.1744, 0.3718, 0.7153], ["O", 0.7306, 0.8428, 0.7892], ["O", 0.3243, 0.922, 0.5718], ["O", 0.8444, 0.6173, 0.5656], ["Ti", 0.1443, 0.1945, 0.6922], ["O", 0.4911, 0.4881, 0.8208], ["O", 0.8329, 0.4143, 0.9728], ["O", 0.2365, 0.505, 0.9437], ["Dy", 0.1476, 0.8321, 0.5613], ["O", 0.6353, 0.121, 0.4727], ["O", 0.3283, 0.3326, 0.885], ["O", 0.6065, 0.5324, 0.4829], ["O", 0.7828, 0.481, 0.8325], ["O", 0.0025, 0.8775, 0.5124], ["O", 0.6055, 0.1882, 0.6484], ["O", 0.7778, 0.6643, 0.897], ["O", 0.7884, 0.2697, 0.7139], ["Ti", 0.4202, 0.842, 0.5373], ["Dy", 0.6103, 0.7522, 0.6305], ["Ti", 0.6828, 0.2803, 0.546], ["O", 0.1331, 0.6722, 0.9793], ["O", 0.9444, 0.9703, 0.7761], ["Ti", 0.0738, 0.756, 0.8196], ["O", 0.1088, 0.4853, 0.5174], ["O", 0.5936, 0.5017, 0.9018], ["O", 0.918, 0.7601, 0.8414], ["Ti", 0.1638, 0.4854, 0.5715], ["O", 0.3566, 0.1396, 0.8394], ["O", 0.2181, 0.9049, 0.7322], ["O", 0.3994, 0.0511, 0.9103], ["Dy", 0.2406, 0.2274, 0.795], ["Ti", 0.8154, 0.528, 0.6134], ["O", 0.7863, 0.2655, 0.8795], ["Dy", 0.0254, 0.45, 0.671], ["O", 0.6688, 0.601, 0.9731], ["Ti", 0.8369, 0.1356, 0.7334], ["Dy", 0.6364, 0.3747, 0.8513], ["O", 0.2848, 0.7804, 0.5065]]}, "structure_after_r2scan": {"lattice_angstrom": [[11.592, 0.0, 0.0], [0.0, 11.592, 0.0], [0.0, 0.0, 32.219]], "sites_fractional": [["Ge", 0.9647, 0.9106, 0.4601], ["Ge", 0.2949, 0.2815, 0.4551], ["Ge", 0.0669, 0.5101, 0.4662], ["Ge", 0.2394, 0.7389, 0.4558], ["Ge", 0.5364, 0.0088, 0.4557], ["Ge", 0.7231, 0.227, 0.4506], ["Ge", 0.5078, 0.4738, 0.4497], ["Ge", 0.788, 0.7875, 0.4489], ["Ge", 0.1434, 0.3798, 0.4103], ["Sn", 0.3785, 0.1147, 0.41], ["Ge", 0.1244, 0.8676, 0.4096], ["Sn", 0.3891, 0.6272, 0.4096], ["Ge", 0.6211, 0.3567, 0.4017], ["Sn", 0.8965, 0.1115, 0.4186], ["Ge", 0.6391, 0.8825, 0.4061], ["Sn", 0.8663, 0.6187, 0.4059], ["Ge", 0.0072, 0.2532, 0.3652], ["Ge", 0.2409, 0.9938, 0.3618], ["Ge", 0.0075, 0.7473, 0.3608], ["Ge", 0.2538, 0.5035, 0.3609], ["Ge", 0.496, 0.2434, 0.3579], ["Ge", 0.7592, 0.0071, 0.3615], ["Ge", 0.5101, 0.7604, 0.3612], ["Ge", 0.7407, 0.4867, 0.3591], ["Ge", 0.125, 0.125, 0.3163], ["Ge", 0.375, 0.375, 0.3163], ["Ge", 0.125, 0.625, 0.3163], ["Ge", 0.375, 0.875, 0.3163], ["Ge", 0.625, 0.125, 0.3163], ["Ge", 0.875, 0.375, 0.3163], ["Ge", 0.625, 0.625, 0.3163], ["Ge", 0.875, 0.875, 0.3163], ["Ge", 0.0041, 0.9959, 0.2728], ["Ge", 0.2459, 0.2541, 0.2728], ["Ge", 0.0041, 0.4959, 0.2728], ["Ge", 0.2459, 0.7541, 0.2728], ["Ge", 0.5041, 0.9959, 0.2728], ["Ge", 0.7459, 0.2541, 0.2728], ["Ge", 0.5041, 0.4959, 0.2728], ["Ge", 0.7459, 0.7541, 0.2728], ["Ge", 0.125, 0.375, 0.2264], ["Sn", 0.375, 0.125, 0.2264], ["Ge", 0.125, 0.875, 0.2264], ["Sn", 0.375, 0.625, 0.2264], ["Ge", 0.625, 0.375, 0.2264], ["Sn", 0.875, 0.125, 0.2264], ["Ge", 0.625, 0.875, 0.2264], ["Sn", 0.875, 0.625, 0.2264], ["Ge", 0.0041, 0.2541, 0.1799], ["Ge", 0.2459, 0.9959, 0.1799], ["Ge", 0.0041, 0.7541, 0.1799], ["Ge", 0.2459, 0.4959, 0.1799], ["Ge", 0.5041, 0.2541, 0.1799], ["Ge", 0.7459, 0.9959, 0.1799], ["Ge", 0.5041, 0.7541, 0.1799], ["Ge", 0.7459, 0.4959, 0.1799], ["Ge", 0.125, 0.125, 0.1364], ["Ge", 0.375, 0.375, 0.1364], ["Ge", 0.125, 0.625, 0.1364], ["Ge", 0.375, 0.875, 0.1364], ["Ge", 0.625, 0.125, 0.1364], ["Ge", 0.875, 0.375, 0.1364], ["Ge", 0.625, 0.625, 0.1364], ["Ge", 0.875, 0.875, 0.1364], ["Ge", 0.0022, 0.0039, 0.09], ["Ge", 0.2376, 0.2564, 0.0883], ["Ge", 0.9995, 0.5019, 0.0954], ["Ge", 0.2456, 0.7546, 0.0917], ["Ge", 0.4969, 0.9988, 0.0896], ["Ge", 0.7477, 0.2497, 0.0908], ["Ge", 0.4992, 0.4992, 0.0939], ["Ge", 0.7357, 0.7665, 0.0912], ["Ge", 0.1057, 0.3881, 0.0445], ["Sn", 0.3574, 0.1161, 0.0389], ["Ge", 0.1249, 0.8807, 0.0457], ["Sn", 0.3797, 0.6285, 0.0441], ["Ge", 0.614, 0.373, 0.0497], ["Sn", 0.8764, 0.1296, 0.037], ["Ge", 0.6106, 0.8773, 0.0385], ["Sn", 0.8728, 0.634, 0.0505], ["Ge", 0.9597, 0.3085, 0.9936], ["Ge", 0.2534, 0.9588, 0.9886], ["Ge", 0.0111, 0.7474, 0.0025], ["Ge", 0.2087, 0.5328, 0.0009], ["Ge", 0.5107, 0.2404, 0.0011], ["Ge", 0.7145, 0.0285, 0.991], ["Ge", 0.4844, 0.7592, 0.9852], ["Ge", 0.7426, 0.4971, 0.0099], ["O", 0.6576, 0.0004, 0.8514], ["Dy", 0.4507, 0.1526, 0.6914], ["Dy", 0.8207, 0.4092, 0.7691], ["O", 0.0078, 0.306, 0.9433], ["Dy", 0.7662, 0.5308, 0.5108], ["Ti", 0.9587, 0.7082, 0.9027], ["Dy", 0.6608, 0.357, 0.6687], ["O", 0.5659, 0.1964, 0.8734], ["O", 0.901, 0.591, 0.6553], ["O", 0.5143, 0.273, 0.5499], ["O", 0.4044, 0.2413, 0.7626], ["O", 0.0067, 0.5614, 0.905], ["Ti", 0.0183, 0.9519, 0.6385], ["O", 0.7373, 0.7454, 0.6989], ["O", 0.1167, 0.0057, 0.5893], ["O", 0.6722, 0.5507, 0.6363], ["Dy", 0.9295, 0.2414, 0.6059], ["Dy", 0.7085, 0.0339, 0.6343], ["Ti", 0.0515, 0.9829, 0.7385], ["O", 0.7546, 0.1816, 0.5787], ["O", 0.2829, 0.2379, 0.6716], ["Ti", 0.797, 0.9713, 0.8114], ["Dy", 0.2592, 0.7139, 0.9244], ["Ti", 0.2922, 0.8721, 0.6873], ["O", 0.8374, 0.3752, 0.6388], ["O", 0.7267, 0.0711, 0.7778], ["Dy", 0.845, 0.8031, 0.5574], ["Dy", 0.5276, 0.1255, 0.7994], ["Dy", 0.1671, 0.4497, 0.8706], ["Ti", 0.9686, 0.1967, 0.8392], ["O", 0.7974, 0.6153, 0.7627], ["O", 0.3489, 0.8384, 0.9755], ["O", 0.9735, 0.4847, 0.7376], ["O", 0.7209, 0.867, 0.5977], ["O", 0.1099, 0.6572, 0.4639], ["O", 0.4948, 0.9327, 0.501], ["Dy", 0.4959, 0.4047, 0.76], ["O", 0.3483, 0.6973, 0.7928], ["O", 0.7631, 0.7307, 0.499], ["O", 0.5194, 0.049, 0.7396], ["O", 0.3591, 0.9947, 0.6599], ["O", 0.1001, 0.7725, 0.8887], ["Dy", 0.1473, 0.5321, 0.7638], ["Ti", 0.3208, 0.8566, 0.7842], ["O", 0.6355, 0.1593, 0.991], ["O", 0.3978, 0.3854, 0.4732], ["O", 0.2873, 0.402, 0.5666], ["O", 0.5861, 0.9107, 0.6639], ["O", 0.7464, 0.3149, 0.4955], ["Ti", 0.4243, 0.6677, 0.7281], ["O", 0.1033, 0.6301, 0.6889], ["O", 0.1903, 0.8304, 0.6419], ["O", 0.1689, 0.116, 0.7451], ["Ti", 0.2007, 0.6603, 0.6483], ["Ti", 0.3559, 0.27, 0.5507], ["Dy", 0.7486, 0.6696, 0.8274], ["O", 0.8639, 0.073, 0.8575], ["O", 0.2708, 0.2222, 0.5051], ["O", 0.9809, 0.1113, 0.7155], ["O", 0.0494, 0.7184, 0.7679], ["O", 0.4932, 0.7599, 0.5727], ["O", 0.0047, 0.3384, 0.8614], ["O", 0.4428, 0.6417, 0.9502], ["O", 0.1069, 0.1275, 0.8384], ["Ti", 0.435, 0.63, 0.8378], ["Dy", 0.8848, 0.4144, 0.9058], ["Dy", 0.4152, 0.4584, 0.9286], ["O", 0.9424, 0.7772, 0.9551], ["Ti", 0.7268, 0.1126, 0.8874], ["O", 0.3164, 0.1621, 0.5897], ["O", 0.1288, 0.6033, 0.8294], ["O", 0.4226, 0.9357, 0.8127], ["O", 0.1643, 0.6413, 0.5887], ["Dy", 0.6394, 0.9135, 0.7282], ["O", 0.4651, 0.3605, 0.6906], ["O", 0.4123, 0.8322, 0.7313], ["O", 0.9079, 0.2332, 0.7889], ["O", 0.333, 0.5806, 0.8774], ["O", 0.1859, 0.8723, 0.8172], ["O", 0.564, 0.7079, 0.8611], ["O", 0.3444, 0.8277, 0.8829], ["Ti", 0.2593, 0.0338, 0.6131], ["O", 0.9947, 0.8871, 0.6949], ["O", 0.1992, 0.3974, 0.8074], ["O", 0.559, 0.6553, 0.7661], ["O", 0.6637, 0.4607, 0.727], ["O", 0.9125, 0.5252, 0.4601], ["O", 0.0339, 0.2605, 0.6603], ["O", 0.5824, 0.8033, 0.9419], ["Dy", 0.2355, 0.9834, 0.8749], ["O", 0.5325, 0.6445, 0.6899], ["Dy", 0.9281, 0.6997, 0.7141], ["O", 0.1472, 0.0508, 0.6623], ["O", 0.7278, 0.0281, 0.9351], ["O", 0.3396, 0.5234, 0.7325], ["Ti", 0.669, 0.6232, 0.7268], ["O", 0.7286, 0.4168, 0.5667], ["O", 0.1828, 0.968, 0.9413], ["O", 0.2363, 0.4897, 0.6473], ["O", 0.9851, 0.8312, 0.6027], ["O", 0.4634, 0.2847, 0.9514], ["O", 0.7655, 0.0316, 0.7004], ["O", 0.0385, 0.4102, 0.5969], ["Dy", 0.5145, 0.8953, 0.885], ["O", 0.9075, 0.0564, 0.6281], ["Ti", 0.4161, 0.193, 0.8925], ["Ti", 0.6351, 0.6443, 0.9233], ["O", 0.6227, 0.2997, 0.7933], ["Ti", 0.3042, 0.3969, 0.6867], ["O", 0.3286, 0.7088, 0.6777], ["O", 0.1708, 0.3655, 0.7179], ["O", 0.731, 0.842, 0.7931], ["O", 0.3164, 0.9214, 0.5734], ["O", 0.8333, 0.6193, 0.5679], ["Ti", 0.1392, 0.1911, 0.6938], ["O", 0.4911, 0.4928, 0.8229], ["O", 0.8375, 0.4085, 0.9784], ["O", 0.237, 0.5001, 0.9482], ["Dy", 0.1407, 0.8308, 0.5618], ["O", 0.6289, 0.1217, 0.4747], ["O", 0.3288, 0.3321, 0.8874], ["O", 0.5961, 0.5295, 0.4878], ["O", 0.7821, 0.4757, 0.8351], ["O", 0.9977, 0.8786, 0.5136], ["O", 0.6016, 0.1849, 0.6539], ["O", 0.7775, 0.6592, 0.9], ["O", 0.7845, 0.2719, 0.7166], ["Ti", 0.4141, 0.8433, 0.5387], ["Dy", 0.6056, 0.7516, 0.632], ["Ti", 0.6742, 0.2826, 0.5479], ["O", 0.1362, 0.6664, 0.9851], ["O", 0.9427, 0.9691, 0.7794], ["Ti", 0.074, 0.7465, 0.8225], ["O", 0.0924, 0.4774, 0.5184], ["O", 0.5918, 0.4989, 0.9049], ["O", 0.9194, 0.7484, 0.8447], ["Ti", 0.1522, 0.4842, 0.5713], ["O", 0.3532, 0.1394, 0.8421], ["O", 0.209, 0.8995, 0.7347], ["O", 0.4018, 0.0465, 0.9118], ["Dy", 0.2384, 0.222, 0.7958], ["Ti", 0.8097, 0.5265, 0.6153], ["O", 0.7726, 0.2655, 0.8878], ["Dy", 0.0215, 0.446, 0.6726], ["O", 0.6719, 0.5948, 0.9762], ["Ti", 0.8327, 0.1369, 0.7355], ["Dy", 0.6339, 0.3747, 0.8542], ["O", 0.281, 0.7794, 0.5082]]}, "definitions": "The barrier for holes is the channel's valence edge less the insulator's, and that for electrons is the insulator's conduction edge less the channel's. By our own rule, the glass's valence edge passes over one filled level for every 20 anions, which in oxides usually puts it 0.2 to 0.7 eV under the highest, and with nitrogen can put it further. Its conduction edge passes over up to as many empty levels that are spread over fewer than ten atoms.", "notes_on_the_results": {"caveats": ["The channel has next to no gap in this calculation, and any that the real one has would lower the barrier for electrons."]}, "run_times": ["r²SCAN and HSE06 on the channel's crystal in our DFT code (8 atoms): 55 s on 16 vCPUs (Intel Xeon).", "melt, quench and vibrations of the glass with PET-MAD, 6 runs (99 atoms): 981 to 2,025 s each on 4 vCPUs (AMD EPYC, Intel Xeon).", "r²SCAN relaxation of the glass in our DFT code, 6 runs (99 atoms): 337 to 877 s each on 16 vCPUs (Intel Xeon).", "levels of the glass in our DFT code, once with HSE06 and twice with dielectric-dependent PBE0, 6 runs (99 atoms): 221 to 530 s each on 16 vCPUs (AMD EPYC, Intel Xeon).", "melt and quench of the insulator on the channel with PET-MAD, 10 runs (236 atoms): 574 to 1,165 s each on 16 vCPUs (AMD EPYC, Intel Xeon).", "r²SCAN relaxation of the stack in our DFT code, 10 runs (236 atoms): 508 to 1,145 s each on 16 vCPUs (Intel Xeon)."]}